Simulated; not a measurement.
{"formula": "Ge5SbTe7", "space_group": "Cm", "property": "Mössbauer parameters", "of": {"nucleus": "121Sb"}, "method": {"name": "r²SCAN+rVV10", "program": "dft", "known_error": "In our tests its isomer shifts missed 16 measured ones by 0.5 mm/s on average, and its quadrupole couplings missed 83 measured ones of various elements, three of them Sb's, by 10% in the median."}, "notes": ["The parameters are for atoms at rest. Velocities are for the γ ray of 37.13 keV. The coupling is eQVzz, for the ground level's tabulated quadrupole moment Q of −543 mb (Stone, IAEA, INDC(NDS)-0833, 2021). A site's number counts its element's sites in the structure's order.", "The isomer shift is against InSb, from the density at the nucleus by a straight line that is fitted to the measured shifts of 16 sites. In our tests that line put InSb itself at +0.47 mm/s, and not at zero. How well it ranks similar crystals hasn't been tested.", "Spin–orbit coupling is left out, which can move the gradients at and beside Sb and Te. In our tests it moved some heavy elements' by next to nothing, and Bi's in Bi₂Se₃ by over half."], "structure": {"cell": {"a": 13.986, "b": 4.126, "c": 25.34, "beta": 92.38}, "sites": [["Ge", "2a", 0, 0, 0], ["Ge", "2a", -0.0019, 0, 0.3467], ["Ge", "2a", 0.1555, 0, 0.7847], ["Ge", "2a", 0.1744, 0, 0.5656], ["Ge", "2a", 0.2779, 0, 0.2761], ["Ge", "2a", 0.2804, 0, 0.06], ["Ge", "2a", 0.4405, 0, 0.8441], ["Ge", "2a", 0.4612, 0, 0.497], ["Ge", "2a", 0.7227, 0, 0.4135], ["Ge", "2a", 0.7266, 0, 0.9187], ["Sb", "2a", 0.5396, 0, 0.1708], ["Sb", "2a", 0.889, 0, 0.6428], ["Te", "2a", 0.0838, 0, 0.4603], ["Te", "2a", 0.0984, 0, 0.8892], ["Te", "2a", 0.1897, 0, 0.1688], ["Te", "2a", 0.2535, 0, 0.6732], ["Te", "2a", 0.3516, 0, 0.3879], ["Te", "2a", 0.3769, 0, 0.962], ["Te", "2a", 0.5342, 0, 0.7499], ["Te", "2a", 0.5482, 0, 0.5994], ["Te", "2a", 0.6234, 0, 0.3157], ["Te", "2a", 0.6562, 0, 0.0259], ["Te", "2a", 0.8157, 0, 0.5344], ["Te", "2a", 0.8203, 0, 0.8127], ["Te", "2a", 0.9008, 0, 0.248], ["Te", "2a", 0.9265, 0, 0.1006]], "relaxed_in": "r²SCAN+rVV10", "starting_structure": "a calculated one from the Alexandria database"}, "values": {"sites": {"Sb1": {"isomer_shift_mm_per_s": -5.4, "quadrupole_coupling_mm_per_s": 3.49, "Vzz_1e21_V_per_m2": -7.96, "asymmetry": 0.03, "Vzz_axis": "at 82° to its shortest bond (to Te)"}, "Sb2": {"isomer_shift_mm_per_s": -5.12, "quadrupole_coupling_mm_per_s": 4.06, "Vzz_1e21_V_per_m2": -9.25, "asymmetry": 0.66, "Vzz_axis": "at 40° to its shortest bond (to Te)"}}, "mean_isomer_shift_mm_per_s": -5.26}, "ground_state": {"method": "r²SCAN+rVV10", "program": "dft", "energy_above_hull_meV_per_atom": 59, "magnetic_order": "none"}, "notes_on_the_results": {"notes": ["By Löwdin's projections, Sb1's valence shell holds 1.91 s and 2.82 p electrons, of which the p orbital along the axis of Vzz holds 1.03 electrons, and the two across it 0.89 each on average; Sb2's valence shell holds 1.90 s and 2.81 p electrons, of which the p orbital along the axis of Vzz holds 1.00 electrons, and the two across it 0.91 each on average. These counts move charge from anions to cations, so they compare only between sites with like neighbours, and to about 0.03 electron. In our tests an imbalance of under 0.2 electron followed the gradient poorly. In a few test crystals an s electron was worth about −19 mm/s of shift, and a p electron +1."]}, "run_times": {"this_property": ["r²SCAN+rVV10 single point with electric field gradients, 2 runs (26 atoms): 54 s (80 k-points) and 90 s (150 k-points) on 16 vCPUs (AMD EPYC).", "r²SCAN+rVV10 single point (26 atoms, 144 k-points): 2.4 min on 16 vCPUs (AMD EPYC).", "Together these used 76 vCPU-minutes."]}}